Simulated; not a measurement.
{"formula": "BaCo2(PO4)2·H2O", "space_group": "C2", "property": "relaxed structure and formation energy", "method": {"name": "r²SCAN+U (U = 2.3 eV on Co)", "program": "dft", "known_error": "On oxides and halides with a U in our tests, it missed measured formation enthalpies by 0.03 eV per atom and volumes by 1% on average. Its competing phases and elements may have used any of our builds. Put on one zero, their energies agreed within 0.13 meV per atom in nine of ten, but about one magnetic run in fifty ended in another state."}, "notes": ["The hull is built from a list of measured and predicted phases of these elements, in the same method. Most of those were relaxed by a learned potential and then loosely by DFT, which in a few left the potential's cell as it was.", "The energies of the metals with a U, and of O₂, F₂ and Cl₂, each have a shift that is fitted to measured formation enthalpies.", "A label such as O1 counts that element's sites, in the structure's order.", "The formation energy is relative to bcc Ba, Co's fitted energy, H₂ molecules, black P (measured enthalpies usually start from red P or else from white P, which lies higher) and O₂'s fitted energy.", "Our list of phases has no other structure of this formula, so none was compared.", "Its gap is called direct or indirect in the zone of the magnetic cell, which is twice as large as the crystal's primitive cell and folds its bands.", "In our tests on oxides, the gap in r²SCAN with a U missed measured ones by 0.5 eV on average, and was about as often too wide as too narrow.", "r²SCAN+U can choose the wrong magnetic order, or give one to a crystal that really has none."], "caution": "Some of these results are doubtful; see the notes after them.", "values": {"formation_energy_eV_per_atom": -2.201, "energy_above_hull_meV_per_atom": 6, "band_gap_eV": 3.83, "gap_is_direct": true, "least_direct_gap_eV": 3.83, "density_g_per_cm3": 4.09, "volume_Å3_per_atom": 11.76, "magnetic_order": "antiferromagnetic", "kind_of_order_is_decided_in_this_method": true, "net_moment_μB_per_formula_unit": 0.0, "dimensions_of_bonding": 3, "is_polar": true, "nearest_neighbours_Å": {"H–O": 0.97, "P–O": 1.53, "Co–O": 2.03, "Ba–O": 2.76}, "neighbours": {"Ba": "10 O at 2.76 to 3.24 Å", "Co": "6 O at 2.03 to 2.35 Å", "H": "1 O at 0.97 Å, facing 1 O at 2.02 Å (O–H···O 123°)", "P": "4 O (2 at 1.53, 1 at 1.55 and 1 at 1.56 Å)", "O1": "2 H at 0.97 Å (109° apart) and 2 Co at 2.35 Å (Co–O–Co 112°)", "O2 and O5": "1 P at 1.53 to 1.55 Å, 1 Co at 2.03 to 2.23 Å (P–O–Co 93 to 120°) and 2 Ba (1 at 2.76 to 2.77 and 1 at 3.11 to 3.24 Å)", "O3": "1 P at 1.53 Å, 1 Co at 2.05 Å (P–O–Co 134°) and 1 Ba at 2.82 Å", "O4": "1 P at 1.56 Å and 2 Co at 2.04 and 2.16 Å"}, "shortest_distances_of_other_pairs_Å": {"Ba–P": 3.52, "Co–Co": 3.82, "Ba–Co": 3.99}, "lowest_mixture_of_other_formulas": [{"formula": "BaCo2(PO4)2", "space_group": "R-3", "share_of_atoms": 0.66, "formation_energy_eV_per_atom": -2.464, "structure_is_from": "the Materials Project"}, {"formula": "Co3(PO4)2·8H2O", "space_group": "C2/m", "share_of_atoms": 0.289, "formation_energy_eV_per_atom": -1.44, "structure_is_from": "the Materials Project"}, {"formula": "Ba3(PO4)2", "space_group": "R-3m", "share_of_atoms": 0.051, "formation_energy_eV_per_atom": -3.242, "structure_is_from": "the Materials Project"}], "energy_above_that_mixture_meV_per_atom": 6}, "structure": {"cell": {"a": 9.245, "b": 4.891, "c": 8.328, "beta": 91.85}, "sites": [["Ba", "2a", 0, 0, 0], ["Co", "4c", 0.1675, 0.4405, 0.6475], ["H", "4c", 0.0592, 0.0552, 0.4339], ["P", "4c", 0.1544, 0.5079, 0.2613], ["O", "2b", 0, 0.1713, 0.5], ["O", "4c", 0.0058, 0.5589, 0.7908], ["O", "4c", 0.1794, 0.1986, 0.2546], ["O", "4c", 0.1829, 0.6327, 0.4319], ["O", "4c", 0.2444, 0.1678, 0.8466]], "relaxed_in": "r²SCAN+U (U = 2.3 eV on Co)", "before_relaxation": {"source": "a calculated one from the Materials Project", "space_group": "C2", "cell": {"a": 9.32, "b": 4.959, "c": 8.432, "beta": 91.78}, "sites": [["Ba", "2a", 0, 0, 0], ["Co", "4c", 0.1679, 0.4458, 0.6472], ["H", "4c", 0.0595, 0.0678, 0.4334], ["P", "4c", 0.1553, 0.5123, 0.263], ["O", "2b", 0, 0.1826, 0.5], ["O", "4c", 0.005, 0.5638, 0.7887], ["O", "4c", 0.1795, 0.2039, 0.2552], ["O", "4c", 0.1849, 0.6365, 0.4329], ["O", "4c", 0.2434, 0.1715, 0.8448]]}}, "notes_on_the_results": {"notes": ["A learned potential took the relaxation's first steps, and DFT finished it. Its relaxation looked for no distortion of lower symmetry, except any that an order of spins or orbitals brings. A separate calculation of its harmonic phonons, in the same method, gave an imaginary mode. That may mean that the crystal would distort at 0 K, but in a metal or a magnet it can also be only an error of that calculation. These values are for the structure as given.", "Through its 10 O, Ba shares edges with 2 Ba, 4 Co and 4 P, and corners with 4 Ba, 2 Co and 2 P. Through its 6 O, Co shares edges with 2 Ba and 1 P, and corners with 1 Ba, 3 Co (Co–O–Co 112 to 131°) and 3 P. Through its 4 O, P shares edges with 2 Ba and 1 Co, and corners with 1 Ba and 3 Co.", "The relaxed crystal is itself among the listed phases, one from the Materials Project, and the Materials Project or the COD lists a sample in its space group.", "Occupations of the d shells' natural orbitals, out of 1 for each spin, with U = 2.3 eV on Co: Co, majority 1.00 × 4, 0.99 and minority 1.00, 0.99, 0.11, 0.09, 0.05.", "The electrons with a U may settle in several states, and this is the lowest that a search found in this cell."]}, "run_times": {"relaxation_and_ground_state": ["r²SCAN+U single point, 9 runs: from 13 s (16 atoms, 48 k-points, light settings) to 35 s (16 atoms, 64 k-points, spin-polarised) on 4 vCPUs (AMD EPYC), summing to 4.2 min.", "r²SCAN+U single point, 11 runs (spin-polarised): from 12 s (32 atoms, 24 k-points, light settings) to 69 s (32 atoms, 120 k-points) on 16 vCPUs (AMD EPYC), summing to 4.4 min.", "r²SCAN+U search for the lowest filling of the orbitals, 2 runs (spin-polarised, light settings): 46 s (32 atoms, 9 k-points) and 2.4 min (16 atoms, 18 k-points) on 4 vCPUs (AMD EPYC).", "r²SCAN+U relaxation (16 atoms, 48 k-points, spin-polarised, 8 steps): 67 s on 16 vCPUs (AMD EPYC).", "r²SCAN+U single point with band energies, 2 runs (32 atoms, 120 k-points, spin-polarised): 82 s (bands at 56 k-points) and 1.9 min (bands at 75 k-points) on 16 vCPUs (AMD EPYC).", "Together these used 2.8 vCPU-hours."]}}